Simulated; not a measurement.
{"formula": "TiNb4Rh5", "space_group": "P4/mmm", "property": "electric field gradients and quadrupole couplings", "method": {"name": "r²SCAN", "program": "dft", "known_error": "In our tests on 74 crystals, 83 quadrupole couplings of various elements lay typically 10% from the measured ones, and within 25% four times in five, though small ones can be far off."}, "notes": ["The gradients are for atoms at rest. Vzz is the tensor's principal value of largest size. A coupling is the size of eQVzz/h, for the isotope's tabulated quadrupole moment Q (Stone, IAEA, INDC(NDS)-0833, 2021). A site's number counts its element's sites in the structure's order."], "caution": "Some of these results are doubtful; see the notes after them.", "values": {"sites": {"Ti": {"Vzz_1e21_V_per_m2": 0.69, "asymmetry": 0.0, "isotope": "49Ti", "quadrupole_coupling_size_MHz": 4.12, "highest_NQR_line_MHz": 0.882}, "Nb1": {"Vzz_1e21_V_per_m2": -2.09, "asymmetry": 0.0, "Vzz_axis": "along c", "isotope": "93Nb", "quadrupole_coupling_size_MHz": 16.2, "highest_NQR_line_MHz": 2.7}, "Nb2": {"Vzz_1e21_V_per_m2": -0.85, "asymmetry": 0.0, "Vzz_axis": "along c", "isotope": "93Nb", "quadrupole_coupling_size_MHz": 6.55, "highest_NQR_line_MHz": 1.09}, "Rh1": {"Vzz_1e21_V_per_m2": 3.4, "asymmetry": 0.0}, "Rh2": {"Vzz_1e21_V_per_m2": 2.36, "asymmetry": 0.0}, "Rh3": {"Vzz_1e21_V_per_m2": 1.84, "asymmetry": 0.0}}}, "structure": {"cell": {"a": 2.873, "c": 18.718}, "sites": [["Ti", "1a", 0, 0, 0], ["Nb", "2g", 0, 0, 0.1938], ["Nb", "2g", 0, 0, 0.3978], ["Rh", "1d", 0.5, 0.5, 0.5], ["Rh", "2h", 0.5, 0.5, 0.087], ["Rh", "2h", 0.5, 0.5, 0.2961]], "relaxed_in": "r²SCAN", "starting_structure": "a calculated one from the Alexandria database"}, "ground_state": {"method": "r²SCAN", "program": "dft", "energy_above_hull_meV_per_atom": 23, "magnetic_order": "none"}, "notes_on_the_results": {"notes": ["By Löwdin's projections, Nb1's d orbitals hold 4.24 electrons, and dxy + dx²−y² − (dxz + dyz)/2 − dz² is +0.15, with z along the axis of Vzz; Nb2's d orbitals hold 4.22 electrons, and dxy + dx²−y² − (dxz + dyz)/2 − dz² is +0.16, with z along the axis of Vzz. These counts move charge from anions to cations, so they compare only between sites with like neighbours, and to about 0.03 electron. A positive imbalance makes Vzz more positive, but uneven p orbitals, which aren't counted, often outweigh it.", "At Ti, Rh1, Rh2 and Rh3, a coarser mesh of k-points may change the gradient by up to a quarter, or by 0.04 × 10²¹ V/m² where it is small."]}, "run_times": {"this_property": ["r²SCAN single point with electric field gradients, 2 runs (10 atoms): 8 s (1,296 k-points) and 18 s (2,400 k-points) on 16 vCPUs (AMD EPYC).", "r²SCAN single point (10 atoms, 576 k-points): 28 s on 4 vCPUs (AMD EPYC).", "Together these used 8.8 vCPU-minutes."]}}